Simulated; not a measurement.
{"formula": "RbMnAs", "space_group": "P4/nmm", "property": "magnetocrystalline anisotropy and orbital moments", "method": {"name": "r²SCAN with spin–orbit coupling, in the projected form, by second variation", "program": "dft", "known_error": "On insulators with first-row d³ or high-spin d⁵ ions in our tests, it missed the measured anisotropy by up to 0.35 meV per magnetic atom. On eight of those in the DFT code, second variation missed by up to 0.13 meV, which was half of that crystal's measured value, and gave the wrong sign for one with a tiny anisotropy. r²SCAN has no unique form for spins that can tilt. On 60 random magnets with small cells, in the DFT code but with older PAW data and coarser k-meshes, the spin–orbit part in its multicollinear form, which we trust less, differed from the projected form's by a median of 21%, and had the other sign for 6. In the projected form, second variation came within 10% of self-consistent runs for 56 of the 58 of those that had both."}, "notes": ["In the calculated order, spins are opposed in all of the Mn–Mn pairs at 3.10 Å and in none at 4.38 Å. The real crystal's pattern can be another.", "The anisotropy is for 0 K, and includes the dipolar energy. We haven't tested the orbital moments against measurements.", "The remaining notes are on the crystal's structure and ground state.", "Without a U, the gap in r²SCAN+rVV10 of a compound with moments on an open d shell can be several times too narrow.", "r²SCAN+rVV10 can choose the wrong magnetic order, or give one to a crystal that really has none."], "caution": "Some of these results are doubtful; see the notes after them.", "values": {"anisotropy_constant_MJ_per_m3": 0.46, "anisotropy_energy_meV_per_magnetic_atom": 0.22, "easy_axis": "c", "direction_is_clear_of_the_known_error": false, "orbital_moments_μB": {"spins along c": {"Mn": 0.017}, "spins along a": {"Mn": 0.012}}}, "structure": {"origin_choice": 2, "cell": {"a": 4.381, "c": 8.14}, "sites": [["Rb", "2c", 0.25, 0.25, 0.3555], ["Mn", "2a", 0.75, 0.25, 0], ["As", "2c", 0.25, 0.25, 0.8271]], "relaxed_in": "r²SCAN+rVV10", "starting_structure": "a measured one from the Crystallography Open Database"}, "measured": ["The measured direction of the moments is along c, at 10.6 K, by neutron diffraction, on a powder (Schucht et al., Zeitschrift für anorganische und allgemeine Chemie, 1999).", "A measured direction is that of the real order, which may not be the calculated one, and can change with temperature."], "ground_state": {"method": "r²SCAN+rVV10", "program": "dft", "energy_above_hull_meV_per_atom": 0, "magnetic_order": "antiferromagnetic"}, "notes_on_the_results": {"notes": ["Spin–orbit coupling is added to the collinear state by second variation. In r²SCAN the spin moments within atomic spheres are Mn ±4.10 μB. Without spin–orbit coupling, and on a rough k-mesh, the gap is about 1.3 eV.", "The easy axis comes out as c. Spins at right angles to it, along a, cost 0.223 meV per magnetic atom more, so K = 0.46 MJ/m³. In our tests on insulators semilocal functionals have missed by as much as this K, so which direction is easiest is in some doubt.", "In meV per magnetic atom, the energy along a less that along c is made of +0.157 from spin–orbit coupling in second variation and +0.066 from the dipolar fields between the atoms (without a sample's shape). Half the change in each element's spin–orbit energy is Rb +0.003, Mn +0.083, As +0.071. That splits what two elements cause together equally between them, and would add up to the first part if second order were exact.", "Orbital moments are means over a site's atoms, projected on orthogonalised (Löwdin) atomic orbitals, in second variation, and positive where parallel to the atom's spin.", "The dipolar part is summed over the spin density of the run without spin–orbit coupling. It leaves out each atom's field on itself, taking an atom to be all the points that lie nearest to it. With touching spheres as the atoms, it would be +0.068 meV per magnetic atom, in place of +0.066.", "In its projected form, r²SCAN sees the spin density only along the direction that is being tested, so a tilt of the spins away from that direction has no exchange field.", "The finest k-mesh has 288 points, with a smearing of 0.05 eV. The directions are compared by their free energies at that smearing. The PAW data and the cutoff, of 528 eV, are the defaults of the DFT code."]}, "run_times": {"this_property": ["r²SCAN single point (12 atoms, 36 k-points, spin-polarised): 37 s on 4 vCPUs (Intel Xeon).", "NumPy and SciPy, dipolar sum over the spin density: 11 s on 4 vCPUs (Intel Xeon).", "r²SCAN single point with force-theorem magnetic anisotropy, continued from the converged state, 2 runs (12 atoms, 36 k-points, spin-polarised): 77 s and 3.4 min (288-point k-mesh for the non-self-consistent bands) on 4 vCPUs (Intel Xeon).", "Together these used 22 vCPU-minutes."]}}